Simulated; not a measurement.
{"formula": "Ba2Ho(BO3)2Cl", "space_group": "P2_1/m", "property": "point defect", "of": {"defect": "Mg on Ho's site"}, "method": {"name": "DD-RSH-CAM supercell at one k-point, with the atoms held where r²SCAN left them after a search in PBEsol, and corrected for its size", "program": "VASP 6.6.1, with our DFT code for the band gap and the permittivities, and pydefect 0.10.1 for the correction", "known_error": "Four deep acceptors' levels were 0.4 to 1.2 eV deeper than measured."}, "notes": ["Charges from +1 to −1 were calculated, in a supercell of 96 atoms whose images lie 12.4 Å apart. There, at one mean-value k-point, away from Γ, VASP relaxed eight defect structures with PBEsol, and then, with r²SCAN, the best at each charge that the defect held. A relaxation stops, often at its first step in the second functional, once it is predicted to gain under 4 meV more in the first or 8 meV in the second, and that gain is counted. One that runs out of steps may have up to 50 meV left. The size correction (after Kumagai and Oba) uses a static permittivity of 9.4 to 12.7 by axis.", "Only the nearest neighbours are listed, so longer bonds may be left out.", "In our tests on nine oxides of Zn, Cd or main-group metals, DD-RSH-CAM's gap was always wider than the measured one, by 0.7 eV on average. So this gap may be too wide, and levels may lie nearer one edge or both than is given.", "The remaining notes are on the crystal's structure and ground state.", "Ho is calculated as trivalent, with its 4f electrons held in the core, so their moment and levels are left out. Its PAW file is pslibrary's, regenerated with an added f projector that was set by agreement with VASP.", "The gap in r²SCAN is usually too narrow, but the 4f levels that are left out, above all Pr's and Tb's, can really lie inside a wide gap, and make the real one narrower still."], "caution": "Some of these results are doubtful; see the notes after them.", "structure": {"cell": {"a": 6.412, "b": 5.297, "c": 11.283, "beta": 96.17}, "sites": [["Ba", "2e", 0.0915, 0.25, 0.205], ["Ba", "2e", 0.3433, 0.25, 0.5757], ["Ho", "2e", 0.3484, 0.25, 0.9138], ["B", "2e", 0.6232, 0.25, 0.2733], ["B", "2e", 0.7898, 0.25, 0.9278], ["O", "2e", 0.4761, 0.25, 0.3531], ["O", "2e", 0.9938, 0.25, 0.9075], ["O", "4f", 0.2921, 0.5272, 0.764], ["O", "4f", 0.3255, 0.5303, 0.0649], ["Cl", "2e", 0.8513, 0.25, 0.5869]], "relaxed_in": "r²SCAN", "starting_structure": "a measured one from the Crystallography Open Database"}, "values": {"host_band_gap_eV": 7.8, "stable_charges": [0, -1], "further_charges_may_be_stable": true, "transition_levels": [{"charges": "0/-1", "above_valence_band_eV": 2.25, "below_conduction_band_eV": 5.54}]}, "ground_state": {"method": "r²SCAN", "program": "our DFT code", "energy_above_hull_meV_per_atom": 0, "magnetic_order_without_4f_moments": "none"}, "notes_on_the_results": {"notes": ["VASP then ran DD-RSH-CAM on three of the defect's structures and on the perfect cell, with the atoms held. Those are the states that were stable in r²SCAN or might become so, and the hybrid hasn't tested any other charge. The valence-band top is the perfect cell's highest level, moved by r²SCAN's step from its k-point to the true top, and the gap of 7.8 eV is DD-RSH-CAM's by our DFT code. The 4f electrons of Ho are held in the core, so any band edge, level or trapping that they would bring is left out. DD-RSH-CAM's share of exact exchange falls from 100% at short range to 32% at long range, which is the inverse of the crystal's electronic permittivity, and is half way between at 0.3 Å.", "As the Fermi level rises through the gap, the defect's charge goes from 0 to −1. (0/−1) lies 2.25 eV above the valence-band top and 5.54 eV below the conduction-band bottom. No positive state was found to be stable in the gap (but no starting structure put a second hole into the first one's distortion).", "Counting from the valence-band top, the study from r²SCAN's energies, in HSE06's gap of 5.8 eV, has (0/−1) at 1.49 eV. That puts (0/−1) 4.32 eV below HSE06's conduction-band bottom. That study's energy at a charge of 0 isn't plain r²SCAN's, whose self-interaction tends to spread a carrier. The trapped hole's energy is taken from its orbital, as calculated in the same structure without that carrier.", "At a charge of −1, it has 5 O at 2.09 to 2.14 Å, where Ho had 7 O at 2.24 to 2.38 Å (of which 2 O are now 2.63 to 2.66 Å away). At a charge of 0, with one unpaired electron and 66% of the atoms' spin on one O, it has 5 O at 2.01 to 2.18 Å, where Ho had 7 O at 2.24 to 2.38 Å (of which 2 O are now 2.58 to 2.94 Å away), and lies 0.3 Å off the site.", "At a charge of 0, DD-RSH-CAM leaves a force of 1.9 eV/Å, net of any in the perfect cell, on an atom, so that state might gain up to some tenths of an eV by relaxing. With self-interaction taken out, the study in r²SCAN traps a hole 1.49 eV from the valence-band top, at a charge of 0. Methods can differ by half an eV or more on such a carrier, even on one structure."]}, "run_times": {"this_property": ["Our DFT code, r²SCAN DFPT permittivity and Born charges with their ground state (24 atoms, 24 k-points): 2.0 min on 16 vCPUs (AMD EPYC).", "Our DFT code, RPA@r²SCAN dielectric matrix at one q-point with its ground state (24 atoms, 2 k-points, 1,590 empty bands, 150 eV screening cutoff): 95 s on 16 vCPUs (Intel Xeon).", "Our DFT code, DD-RSH-CAM single point (24 atoms, 18 k-points): 90 s on 16 vCPUs (Intel Xeon).", "Our DFT code, DD-RSH-CAM's screened stand-in single point with band energies (24 atoms, 18 k-points, bands at 1 k-point): 2.6 min on 16 vCPUs (Intel Xeon).", "Our DFT code, r²SCAN single point (24 atoms, 24 k-points): 29 s on 4 vCPUs (Intel Xeon).", "Our DFT code, HSE06 single point with band energies (24 atoms, 18 k-points, bands at 1 k-point): 70 s on 16 vCPUs (AMD EPYC).", "Our DFT code, r²SCAN single point with band energies (24 atoms, 64 k-points, bands at 4 k-points): 10 s on 16 vCPUs (AMD EPYC).", "Our DFT code, r²SCAN DFPT Γ-point phonons, permittivity and Born charges with their ground state (24 atoms, 24 k-points): 9.2 min on 16 vCPUs (AMD EPYC).", "pydefect, finite-size charge corrections, 18 runs: 2 to 5 s each on 4 vCPUs, summing to 52 s.", "Its runs, timed or not, include those on the perfect crystal, and the semilocal search for the defect's structures."]}}